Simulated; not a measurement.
{"formula": "PaPd6Tl", "space_group": "P4/mmm", "property": "orbital make-up of the electronic states", "method": {"name": "r²SCAN, with Löwdin's projections of the states", "program": "our DFT code", "known_error": "In our tests on 61 crystals, our DFT code and VASP agreed within 0.05 eV on a centre and 1 point on a share nine times in ten, but another choice of orbitals often changes a share by 10 to 60% of itself, and typically moves a centre by 0.1 eV, or by 0.3 for an early metal's d and 0.7 for a metal's p."}, "notes": ["Our DFT code projects the states on free atoms' orbitals, made orthogonal by Löwdin's method, and our own script averages over energy, so counts and shares are approximate.", "A shell's centre is the mean energy of the middle 80% of its filled states, over all its element's atoms, and its marks are the means around their 10% and 90% points. Its count includes its share of the bonds, so a formally empty shell has one too.", "Energies are from the Fermi level, and states are counted down to −12 eV, or −17 for Pa 6d, Tl 6s and Tl 6p. A shell may have gaps between its marks, so its centre is a mean and needn't be a level. Weight in a distant band can pull a mark far out, and the centre too.", "In reality the 5f states of Pa are much changed by spin–orbit coupling and by correlation, which are left out, so their figures are only a rough guide.", "Densities of states are of both spins, and are converged to about 5%, except beside narrow peaks and in dips. Those at the Fermi level are averaged over about 0.1 eV, so beside a steep edge they take in its tail.", "The rest of the states lies in shells that aren't named, such as most elements' outer s, or in no orbital, as between the atoms. Most metals' empty p shells aren't projected on, so their neighbours' counts and shares take in part of that weight.", "The d shell of Pa is wide enough to take in part of the neighbours' states, so its weight in the filled states and at the Fermi level can be too high.", "These states are calculated without spin–orbit coupling, which would split Tl 6p.", "The remaining notes are on the crystal's structure and ground state.", "Few compounds of Pa have been made, so a missing competing phase is likelier than usual.", "DFT can miss strong correlation in the 5f bands of protactinium, so the real states at the Fermi level may be quite different."], "structure": {"cell": {"a": 4.098, "c": 8.123}, "sites": [["Pa", "1a", 0, 0, 0], ["Pd", "1c", 0.5, 0.5, 0], ["Pd", "1d", 0.5, 0.5, 0.5], ["Pd", "4i", 0, 0.5, 0.242], ["Tl", "1b", 0, 0, 0.5]], "relaxed_in": "r²SCAN", "starting_structure": "a calculated one from the Alexandria database"}, "values": {"filled_shells": {"Pa 6d": {"electrons_per_atom": 3.1, "centre_eV": -3.99, "lower_mark_eV": -5.8, "upper_mark_eV": -1.3}, "Pa 5f": {"electrons_per_atom": 1.6, "centre_eV": -2.79, "lower_mark_eV": -4.9, "upper_mark_eV": -0.5}, "Pd 4d": {"electrons_per_atom": 9.2, "centre_eV": -3.43, "lower_mark_eV": -5.2, "upper_mark_eV": -1.7}, "Tl 6s": {"electrons_per_atom": 1.4, "centre_eV": -7.0, "lower_mark_eV": -8.8, "upper_mark_eV": -1.6}, "Tl 6p": {"electrons_per_atom": 1.8, "centre_eV": -3.81, "lower_mark_eV": -5.9, "upper_mark_eV": -0.8}}, "states_at_the_fermi_level_per_eV_per_atom": 0.14, "mean_states_per_eV_per_atom_in_ranges_from_the_fermi_level": {"−1.5 to 0 eV": 0.47, "−0.3 to 0 eV": 0.19, "0 to 0.3 eV": 0.11, "0 to 1.5 eV": 1.42}, "shares_at_the_fermi_level_percent": {"Pa 5f": 29, "Tl 6p": 24, "Pd 4d": 22, "Pa 6d": 9, "Tl 6s": 2, "the rest": 14}, "states_at_the_fermi_level_per_eV_per_atom_of_its_element": {"Pa 6d": 0.098, "Pa 5f": 0.32, "Pd 4d": 0.041, "Tl 6s": 0.024, "Tl 6p": 0.27}}, "ground_state": {"method": "r²SCAN", "program": "our DFT code", "energy_above_hull_meV_per_atom": 0, "magnetic_order": "none"}, "notes_on_the_results": {"notes": ["Within 1.5 eV of the Fermi level the density of states, per eV and atom and averaged over about 0.1 eV, is highest (3.29) at +0.80 eV. It stays above half of that from +0.48 to +1.08 eV. Within 1.5 eV of the Fermi level it is lowest (0.11) at +0.15 eV."]}, "run_times": {"this_property": ["Our DFT code, r²SCAN single point with density of states (8 atoms, 405 k-points, 2,048-point k-mesh for the density of states): 17 s on 16 vCPUs (Intel Xeon)."]}}